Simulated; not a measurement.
{"formula": "WPd2Pt3", "space_group": "P2/m", "property": "electric field gradients and quadrupole couplings", "method": {"name": "r²SCAN", "program": "our DFT code", "known_error": "These runs use's own PAW data, which differ from the ground state's."}, "notes": ["The gradients are for atoms at rest. Vzz is the tensor's principal value of largest size. A coupling is the size of eQVzz/h, for the isotope's tabulated quadrupole moment Q (Stone, IAEA, INDC(NDS)-0833, 2021). A site's number counts its element's sites in the structure's order.", "Spin–orbit coupling is left out, which can move the gradients at and beside W and Pt. In our tests it moved some heavy elements' by next to nothing, and Bi's in Bi₂Se₃ by over half."], "caution": "Some of these results are doubtful; see the notes after them.", "values": {"sites": {"W": {"Vzz_1e21_V_per_m2": 14.4, "asymmetry": 0.69}, "Pd": {"Vzz_1e21_V_per_m2": 5.09, "asymmetry": 0.44, "isotope": "105Pd", "quadrupole_coupling_size_MHz": 81.2, "highest_NQR_line_MHz": 23.5}, "Pt1": {"Vzz_1e21_V_per_m2": 4.18, "asymmetry": 0.94, "Vzz_axis": "at 66° to its shortest bond (to Pt)"}, "Pt2": {"Vzz_1e21_V_per_m2": 8.54, "asymmetry": 0.52, "Vzz_axis": "at 31° to its shortest bond (to W)"}}}, "structure": {"cell": {"a": 4.843, "b": 2.768, "c": 6.771, "beta": 91}, "sites": [["W", "1a", 0, 0, 0], ["Pd", "2m", 0.3305, 0, 0.3307], ["Pt", "1e", 0.5, 0.5, 0], ["Pt", "2n", 0.1577, 0.5, 0.6745]], "relaxed_in": "r²SCAN", "starting_structure": "a calculated one from the Alexandria database"}, "ground_state": {"method": "r²SCAN", "program": "our DFT code", "energy_above_hull_meV_per_atom": 46, "magnetic_order": "none"}, "notes_on_the_results": {"notes": ["By Löwdin's projections in our DFT code, Pt1's d orbitals hold 8.91 electrons, and dxy + dx²−y² − (dxz + dyz)/2 − dz² is +0.12, with z along the axis of Vzz; Pt2's d orbitals hold 8.93 electrons, and dxy + dx²−y² − (dxz + dyz)/2 − dz² is +0.10, with z along the axis of Vzz. These counts move charge from anions to cations, so they compare only between sites with like neighbours, and to about 0.03 electron. A positive imbalance makes Vzz more positive, but uneven p orbitals, which aren't counted, often outweigh it.", "The gradient at Pd, Pt1 and Pt2 is what is left of large parts that cancel. In our repeats of gradients over 0.3 × 10²¹ V/m² that passed our other checks, our DFT code's and VASP's sizes differed by over a quarter at 3 of 36 sites of Pd.", "At W and Pd, a coarser mesh of k-points may change the gradient by up to a quarter, or by 0.04 × 10²¹ V/m² where it is small.", "We haven't compared a gradient at W, Pt1 and Pt2 with measurement, so the known error doesn't cover it.", "Where the asymmetry is near 1, Vzz's sign and axis say little."]}, "run_times": {"this_property": ["Our DFT code, r²SCAN single point with electric field gradients (6 atoms, 4,320 k-points): 61 s on 16 vCPUs (Intel Xeon).", "Our DFT code, r²SCAN single point with electric field gradients on a coarser k-mesh as a check (6 atoms, 2,016 k-points): 77 s on 4 vCPUs (Intel Xeon).", "Our DFT code, r²SCAN single point (6 atoms, 900 k-points): 58 s on 4 vCPUs (Intel Xeon).", "Together these used 25 vCPU-minutes."]}}